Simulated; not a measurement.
{"formula": "Bi4(P2S6)3", "space_group": "P2_1/c", "property": "electric field gradients and quadrupole couplings", "method": {"name": "r²SCAN+rVV10", "program": "dft", "known_error": "In our tests on 74 crystals, 83 quadrupole couplings of various elements lay typically 10% from the measured ones, and within 25% four times in five, though small ones can be far off."}, "notes": ["The gradients are for atoms at rest. Vzz is the tensor's principal value of largest size. A coupling is the size of eQVzz/h, for the isotope's tabulated quadrupole moment Q (Stone, IAEA, INDC(NDS)-0833, 2021, and for Bi arXiv:2503.19488). A site's number counts its element's sites in the structure's order. The gradients are calculated with harder PAW data than usual, which can change the gradients at elements other than Bi by about a tenth.", "Spin–orbit coupling is left out, which can move the gradients at and beside Bi. In our tests it moved some heavy elements' by next to nothing, and Bi's in Bi₂Se₃ by over half.", "The remaining notes are on the crystal's structure and ground state.", "Without spin–orbit coupling, the gap in r²SCAN+rVV10 of a compound of Pb, Bi or Po can be far wider than the real one, as it is in PbTe and Bi₂Te₃.", "With spin–orbit coupling a gap in r²SCAN+rVV10 is usually too narrow, so it needn't be nearer the real one than the gap without."], "caution": "Some of these results are doubtful; see the notes after them.", "structure": {"cell": {"a": 9.164, "b": 7.197, "c": 21.93, "beta": 112.74}, "sites": [["Bi", "4e", 0.0757, 0.0786, 0.3349], ["Bi", "4e", 0.3899, 0.1952, 0.6488], ["P", "4e", 0.0735, 0.0554, 0.1436], ["P", "4e", 0.2496, 0.671, 0.6866], ["P", "4e", 0.4229, 0.5639, 0.9521], ["S", "4e", 0.1205, 0.1465, 0.0655], ["S", "4e", 0.1422, 0.0585, 0.8792], ["S", "4e", 0.1456, 0.2506, 0.7172], ["S", "4e", 0.1667, 0.6331, 0.1136], ["S", "4e", 0.2055, 0.5869, 0.9554], ["S", "4e", 0.225, 0.7388, 0.2694], ["S", "4e", 0.424, 0.1171, 0.3813], ["S", "4e", 0.4644, 0.5605, 0.7017], ["S", "4e", 0.4739, 0.1889, 0.0514]], "relaxed_in": "r²SCAN+rVV10", "starting_structure": "a guess, made by putting other elements into another crystal's structure, and relaxing or resizing it with learned potentials"}, "values": {"sites": {"Bi1": {"Vzz_1e21_V_per_m2": 14.2, "asymmetry": 0.73, "Vzz_axis": "towards a neighbouring S", "isotope": "209Bi", "quadrupole_coupling_size_MHz": 145, "highest_NQR_line_MHz": 23.1}, "Bi2": {"Vzz_1e21_V_per_m2": -26.5, "asymmetry": 0.82, "Vzz_axis": "at 42° to its shortest bond (to S)", "isotope": "209Bi", "quadrupole_coupling_size_MHz": 271, "highest_NQR_line_MHz": 42.6}, "P1": {"Vzz_1e21_V_per_m2": 0.99, "asymmetry": 0.49}, "P2": {"Vzz_1e21_V_per_m2": 0.94, "asymmetry": 0.96}, "P3": {"Vzz_1e21_V_per_m2": -0.78, "asymmetry": 0.45}, "S1": {"Vzz_1e21_V_per_m2": 15.9, "asymmetry": 0.91, "isotope": "33S", "quadrupole_coupling_size_MHz": 26.8, "highest_NQR_line_MHz": 15.1}, "S2": {"Vzz_1e21_V_per_m2": 17.1, "asymmetry": 0.85, "isotope": "33S", "quadrupole_coupling_size_MHz": 28.7, "highest_NQR_line_MHz": 16.0}, "S3": {"Vzz_1e21_V_per_m2": 15.5, "asymmetry": 0.08, "isotope": "33S", "quadrupole_coupling_size_MHz": 26.0, "highest_NQR_line_MHz": 13.0}, "S4": {"Vzz_1e21_V_per_m2": 15.0, "asymmetry": 0.63, "isotope": "33S", "quadrupole_coupling_size_MHz": 25.1, "highest_NQR_line_MHz": 13.4}, "S5": {"Vzz_1e21_V_per_m2": 15.7, "asymmetry": 0.86, "isotope": "33S", "quadrupole_coupling_size_MHz": 26.4, "highest_NQR_line_MHz": 14.7}, "S6": {"Vzz_1e21_V_per_m2": 16.4, "asymmetry": 0.36, "isotope": "33S", "quadrupole_coupling_size_MHz": 27.5, "highest_NQR_line_MHz": 14.0}, "S7": {"Vzz_1e21_V_per_m2": 15.6, "asymmetry": 0.43, "isotope": "33S", "quadrupole_coupling_size_MHz": 26.2, "highest_NQR_line_MHz": 13.5}, "S8": {"Vzz_1e21_V_per_m2": 16.6, "asymmetry": 0.7, "isotope": "33S", "quadrupole_coupling_size_MHz": 27.8, "highest_NQR_line_MHz": 15.0}, "S9": {"Vzz_1e21_V_per_m2": 15.5, "asymmetry": 0.89, "isotope": "33S", "quadrupole_coupling_size_MHz": 25.9, "highest_NQR_line_MHz": 14.6}}}, "ground_state": {"method": "r²SCAN+rVV10", "program": "dft", "energy_above_hull_meV_per_atom": 0, "magnetic_order": "none"}, "notes_on_the_results": {"notes": ["By Löwdin's projections, Bi1's p orbital along the axis of Vzz holds 0.68 electrons, and the two across it 0.71 each on average; Bi2's p orbital along the axis of Vzz holds 0.74 electrons, and the two across it 0.68 each on average. These counts move charge from anions to cations, so they compare only between sites with like neighbours, and to about 0.03 electron. In our tests an imbalance of under 0.2 electron followed the gradient poorly.", "Where the asymmetry is near 1, Vzz's sign and axis say little.", "The remaining notes are on the crystal's structure and ground state.", "The ground state's band edges weren't searched for again with spin–orbit coupling, so its gap with that may be too wide."]}, "run_times": {"this_property": ["r²SCAN+rVV10 single point with electric field gradients (56 atoms, 32 k-points, 800 eV cutoff): 2.1 min on 16 vCPUs (AMD EPYC).", "r²SCAN+rVV10 single point (56 atoms, 32 k-points): 72 s on 16 vCPUs (AMD EPYC).", "Together these used 53 vCPU-minutes."]}}